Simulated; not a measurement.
{"formula": "Sr2CaIrO6", "space_group": "Fm-3m", "property": "band gap", "method": {"name": "HSE06, without phonons or spin–orbit coupling", "program": "dft", "known_error": "In our one test on a magnet of a 4d or 5d metal HSE06's gap was about 2 eV wider than the measured one, and in 44 magnetic insulators of 3d metals it missed by 0.7 eV on average."}, "notes": ["Whether the gap is direct is judged in the zone of the magnetic cell, which is twice as large as the crystal's primitive cell and folds its bands.", "Spin–orbit coupling, which is left out, may change this gap.", "The remaining notes are on the crystal's structure and ground state.", "The magnetic orders were compared without spin–orbit coupling, which is strong on Ir, and can change which is lowest.", "r²SCAN can choose the wrong magnetic order, or give one to a crystal that really has none."], "caution": "Some of these results are doubtful; see the notes after them.", "values": {"band_gap_eV": 1.51, "gap_type": "indirect", "least_direct_gap_eV": 1.77, "band_gap_with_spin_orbit_eV": null}, "structure": {"cell": {"a": 8.22}, "sites": [["Sr", "8c", 0.25, 0.25, 0.25], ["Ca", "4a", 0, 0, 0], ["Ir", "4b", 0.5, 0.5, 0.5], ["O", "24e", 0.2678, 0, 0]], "relaxed_in": "r²SCAN", "starting_structure": "a calculated one from the Open Quantum Materials Database"}, "ground_state": {"method": "r²SCAN", "program": "dft", "energy_above_hull_meV_per_atom": 49, "band_gap_eV": 0.34, "band_gap_with_spin_orbit_eV": 0.38, "magnetic_order": "antiferromagnetic"}, "notes_on_the_results": {"notes": ["HSE06 can hold up moments and open a false gap in a compound of a 4d or 5d metal that is really a metal, as many ruthenates and molybdates are.", "HSE06 with spin–orbit coupling isn't set up here for magnets. The change that the coupling makes in r²SCAN would leave a gap of 1.55 eV, but what it does to this partly filled shell there needn't hold in HSE06.", "The remaining notes are on the crystal's structure and ground state.", "The crystal lies 49 meV per atom above another structure of this formula, one from the Materials Project in space group P2_1/c."]}, "run_times": {"this_property": ["HSE06 single point with band energies (20 atoms, 32 k-points, bands at 3 k-points, spin-polarised): 19 s on 16 vCPUs (AMD EPYC)."]}}